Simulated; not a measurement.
{"material": "amorphous Si₅₁Ca₃₁P₁₈ oxide", "nominal_atomic_percent": {"Ca": 11.15, "O": 64.03, "P": 6.47, "Si": 18.35}, "how_its_cells_were_made": "The learned potential PET-MAD-S 1.6 cooled 6 melts of about 99 atoms (starting temperature 3600 to 4200 K) at 78 to 93 K/ps, with its pressure corrected to DFT's, to 45% of their starting temperature, and then to 300 K in a few ps. VASP, in r²SCAN+rVV10 without spin, then relaxed each glass's atoms and volume at 0 K. Springs kept the hot anions from pairing. So fast a quench leaves more disorder than a real glass has, and the composition may really crystallise or unmix.", "cell": "Number 5 of 6. One cell's values scatter about the glass's.", "atoms_in_the_cell": {"Ca": 11, "O": 64, "P": 6, "Si": 19}, "structure": {"method": "A learned potential's quench, last relaxed in r²SCAN+rVV10 by our DFT code.", "cubic_cell_side_angstrom": 11.225, "positions_angstrom": {"Ca": [[2.07, 10.45, 5.14], [5.48, 11.22, 7.18], [10.92, 3.77, 1.01], [10.51, 0.04, 2.38], [7.09, 0.78, 4.37], [9.3, 9.35, 9.9], [1.21, 4.0, 6.48], [7.84, 7.61, 4.09], [6.72, 6.14, 7.05], [1.99, 2.55, 3.63], [0.31, 0.98, 8.95]], "O": [[8.23, 2.12, 7.91], [10.86, 3.19, 5.06], [1.2, 4.51, 2.68], [6.72, 3.81, 9.22], [9.47, 0.04, 8.49], [0.82, 9.58, 1.13], [0.48, 9.86, 9.7], [2.37, 6.12, 7.21], [6.48, 9.78, 4.21], [9.64, 7.47, 11.0], [5.67, 9.5, 10.83], [4.45, 10.71, 1.5], [7.85, 0.14, 6.46], [7.57, 6.19, 0.34], [7.15, 5.54, 4.93], [1.72, 0.46, 10.9], [9.68, 5.47, 1.38], [8.41, 1.86, 1.5], [6.21, 8.13, 6.05], [1.71, 5.23, 9.54], [1.36, 7.87, 8.78], [8.76, 6.85, 7.72], [3.76, 3.45, 9.32], [5.18, 3.8, 6.88], [3.44, 1.89, 1.22], [2.98, 2.99, 5.62], [4.5, 8.1, 1.41], [1.48, 6.12, 4.8], [5.13, 5.7, 0.0], [5.1, 5.4, 8.56], [6.56, 3.68, 0.82], [0.25, 9.68, 3.62], [0.61, 0.96, 4.72], [0.72, 7.2, 2.48], [6.15, 5.58, 2.52], [1.43, 8.49, 6.33], [9.42, 10.99, 0.34], [4.35, 9.84, 5.6], [5.38, 1.58, 5.54], [3.15, 6.3, 2.82], [2.62, 8.87, 3.06], [10.43, 8.72, 7.73], [3.54, 7.06, 9.67], [5.6, 1.85, 8.55], [7.56, 1.37, 10.36], [7.22, 9.73, 8.9], [2.98, 9.43, 10.91], [3.45, 0.8, 3.56], [10.14, 1.33, 6.57], [5.0, 3.96, 4.3], [1.7, 3.09, 10.97], [10.12, 2.2, 10.68], [1.33, 2.9, 8.37], [8.64, 7.67, 2.08], [9.41, 1.22, 4.16], [9.49, 7.93, 5.52], [1.3, 10.66, 7.47], [11.07, 6.45, 6.79], [5.86, 1.49, 2.29], [4.86, 7.88, 4.04], [4.73, 9.55, 8.5], [6.09, 7.55, 9.38], [7.31, 3.34, 3.34], [0.81, 1.73, 1.8]], "P": [[10.55, 1.71, 5.04], [9.83, 7.49, 6.9], [5.91, 9.14, 9.31], [8.86, 0.79, 7.36], [8.99, 6.74, 0.93], [5.46, 8.98, 5.04]], "Si": [[1.03, 8.79, 2.59], [3.8, 7.76, 2.82], [2.26, 6.57, 8.82], [6.38, 5.3, 0.93], [4.99, 6.4, 9.79], [5.17, 3.67, 8.51], [7.02, 2.6, 1.91], [1.93, 1.75, 0.65], [4.59, 2.99, 5.58], [2.17, 3.65, 9.5], [1.32, 6.92, 6.19], [4.35, 9.45, 0.54], [8.95, 1.26, 0.01], [4.29, 0.9, 2.23], [0.83, 9.2, 7.96], [6.41, 4.64, 3.86], [1.49, 10.05, 10.95], [7.08, 2.23, 9.1], [1.58, 5.96, 3.14]]}}, "density": {"method": "The volume that VASP's r²SCAN+rVV10 gave after the learned potential's quench.", "known_error": "It was 4% from the measured density (root mean square) in 45 oxide glasses and dense films.", "g_per_cm3": 2.56}, "thermal_conductivity": {"method": "Calculated by the harmonic theory of Allen and Feldman, in r²SCAN+rVV10 without spin, by our plane-wave PAW DFT code. That relaxed the cell's atoms again at its volume, to 0.003 eV/Å, and found its force constants by perturbation theory, at 500 eV and Γ. They were interpolated to 4×4×4 wavevectors, with the long-ranged forces of the Born charges. A mode's diffusivity sums its couplings to the others by the heat flux, and we gave that sum's delta function a Gaussian's standard deviation of 1.4 meV, which is four spacings of the lower half of the modes. The modes have Bose–Einstein statistics, and the structure is frozen at every temperature. Anharmonicity, the long free paths of sound waves, any electrons' heat and a film's interfaces are left out.", "known_error": "It usually reads low, and it failed its check on films. For about 55 bulk oxide glasses at room temperature, it gave a median 0.8 of the measured value, and 0.65 to 1.1 for eight in ten. About a quarter of those were measured as diffusivities, which we multiplied by our own heat capacities. For 19 oxide and nitride films the median was 0.8 too, but that range was 0.5 to 1.6, and it predicted the changes between one laboratory's films no better than assuming none. In–Zn and In–Ga–Zn oxides read 0.45 to 0.75, and no oxide of Hf or Zr could be checked. Other temperatures are nearly unchecked, and the cold values can be much lower still, as Si₃N₄'s was at 100 K.", "at_300_k_w_per_m_k": 0.677, "along_x_y_and_z_at_300_k_w_per_m_k": [0.571, 0.678, 0.783], "by_temperature_w_per_m_k": {"100 K": 0.376, "150 K": 0.498, "200 K": 0.578, "250 K": 0.635, "300 K": 0.677, "400 K": 0.736, "500 K": 0.774, "600 K": 0.799}}, "dielectric_response": {"method": "Perturbation theory in r²SCAN+rVV10 by our DFT code, on a shifted 2×2×2 mesh, with the ions' part from the harmonic modes at Γ. One soft mode can dominate that part in a cell.", "known_error": "These weren't themselves checked against measurements. In 356 oxide cells both constants were a median 2% above those of a method in VASP, whose static constant erred by about 25% against measured oxides. That one was 1.6 to 1.8 times too high for five of nine films with much La or Zr, and only 0.4 to 0.6 of the four highest measured constants, those of Nb₂O₅, SrTa₂O₆, LaLuO₃ and a bismuth borate.", "electronic_dielectric_constant": 2.42, "static_dielectric_constant": 6.36, "mean_born_charges_e": {"Ca": 2.37, "O": -1.67, "P": 3.37, "Si": 3.18}}, "run_times": ["r²SCAN+rVV10 relaxation, perturbation theory with a field and Allen–Feldman sums in our DFT code (100 atoms): 436 s on 16 vCPUs (AMD EPYC)."]}